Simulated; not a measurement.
{"formula": "Cu4GaP10", "space_group": "R3m", "property": "relaxed structure and formation energy", "method": {"name": "r²SCAN", "program": "dft", "known_error": "On compounds other than oxides and halides in our tests, it missed measured formation enthalpies by 0.06 eV per atom and volumes by 1.6% on average. Its competing phases and elements may have used any of our builds. Put on one zero, their energies agreed within 0.13 meV per atom in nine of ten, but about one magnetic run in fifty ended in another state."}, "notes": ["A learned potential took the relaxation's first steps, and DFT finished it. No distortion of lower symmetry was looked for, except any that an order of spins or orbitals brings, so the crystal may be unstable against one.", "The hull is built from a list of measured and predicted phases of these elements, in the same method. Most of those were relaxed by a learned potential and then loosely by DFT, which in a few left the potential's cell as it was.", "In our tests the cohesive energies of 22 transition metals missed by 0.4 eV per atom on average, and a compound carries its elements' errors in proportion.", "The states at the Fermi level are averaged over about 0.1 eV.", "A label such as Cu1 counts that element's sites, in the structure's order.", "The formation energy is relative to fcc Cu, α-Ga and black P (measured enthalpies usually start from red P or else from white P, which lies higher).", "Our list of phases has no other structure of this formula, so none was compared."], "values": {"formation_energy_eV_per_atom": -0.149, "energy_above_hull_meV_per_atom": 64, "cohesive_energy_eV_per_atom": 3.63, "band_gap_eV": 0.0, "states_at_fermi_level_per_eV_per_atom": 0.29, "unenhanced_sommerfeld_coefficient_mJ_per_K2_per_mol_of_atoms": 0.69, "density_g_per_cm3": 4.16, "volume_Å3_per_atom": 16.85, "magnetic_order": "none", "dimensions_of_bonding": 3, "is_polar": true, "nearest_neighbours_Å": {"P–P": 2.17, "Cu–P": 2.2, "Ga–P": 2.51}, "neighbours": {"Cu1": "4 P (3 at 2.20 and 1 at 2.21 Å) [CuP₄ tetrahedron]", "Cu2": "3 P (1 at 2.34 and 2 at 2.35 Å), 1 Ga at 2.64 Å and 2 Cu at 2.76 Å", "Ga": "3 P at 2.51 Å and 3 Cu at 2.64 Å", "P1 and P4": "3 P at 2.17 to 2.18 Å and 1 Cu at 2.20 to 2.21 Å", "P2": "2 P at 2.18 Å, 1 Cu at 2.34 Å and 1 Ga at 2.51 Å", "P3": "2 P at 2.17 and 2.18 Å and 2 Cu at 2.35 Å"}, "lowest_mixture_of_other_formulas": [{"formula": "CuP2", "space_group": "P2_1/c", "share_of_atoms": 0.667, "formation_energy_eV_per_atom": -0.169, "structure_is_from": "the Materials Project"}, {"formula": "Cu2P7", "space_group": "C2/m", "share_of_atoms": 0.2, "formation_energy_eV_per_atom": -0.154, "structure_is_from": "the Materials Project"}, {"formula": "GaP", "space_group": "F-43m", "share_of_atoms": 0.133, "formation_energy_eV_per_atom": -0.526, "structure_is_from": "the Materials Project"}], "energy_above_that_mixture_meV_per_atom": 64}, "structure": {"cell": {"a": 7.061, "c": 17.557}, "sites": [["Cu", "3a", 0, 0, 0], ["Cu", "9b", 0.1301, 0.8699, 0.4659], ["Ga", "3a", 0, 0, 0.5858], ["P", "3a", 0, 0, 0.1257], ["P", "9b", 0.1654, 0.8346, 0.3346], ["P", "9b", 0.1639, 0.8361, 0.8313], ["P", "9b", 0.1684, 0.8316, 0.9551]], "relaxed_in": "r²SCAN", "before_relaxation": {"source": "a calculated one, made by putting other elements into a structure from the Materials Project or the Crystallography Open Database and relaxing it with the learned potential PET-OMat", "space_group": "R3m", "cell": {"a": 7.135, "c": 17.602}, "sites": [["Cu", "3a", 0, 0, 0], ["Cu", "9b", 0.134, 0.866, 0.4659], ["Ga", "3a", 0, 0, 0.5854], ["P", "3a", 0, 0, 0.1271], ["P", "9b", 0.1642, 0.8358, 0.3348], ["P", "9b", 0.1657, 0.8343, 0.8319], ["P", "9b", 0.1694, 0.8306, 0.9554]]}}, "notes_on_the_results": {"notes": ["Through its 4 P, Cu1 shares no corner. Through its 3 P, Cu2 shares corners with 2 Cu (Cu–P–Cu 132°) and 1 Ga. Through its 3 P, Ga shares corners with 3 Cu.", "No moments survive from a start with parallel spins."]}, "run_times": {"relaxation_and_ground_state": ["The learned potential PET-MAD, first guess at the structure, which DFT may not use (15 atoms): 11 s on 4 vCPUs (Intel Xeon).", "r²SCAN single point, 4 runs (15 atoms): from 13 s (5×5×5 k-mesh, light settings) to 27 s (50 k-points, spin-polarised) on 4 vCPUs (Intel Xeon), summing to 89 s.", "r²SCAN relaxation (15 atoms, 196 k-points, 6 steps): 86 s on 4 vCPUs (AMD EPYC 7R32).", "r²SCAN single point with band energies (15 atoms, 6×6×6 k-mesh, bands at 111 k-points): 70 s on 4 vCPUs (AMD EPYC).", "Together these used 17 vCPU-minutes."]}}